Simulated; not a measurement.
{"material": "amorphous Sr₀.₇Al₀.₃O₁.₁₅ on 4H-SiC", "family": "amorphous insulators on GaN and silicon carbide", "design": {"channel": "4H-SiC", "host": "Sr", "guest": "Al", "share": 0.3, "nitrogen": 0}, "what": "one cell of amorphous Sr₀.₇Al₀.₃O₁.₁₅", "formula": "Al16Sr37O61", "method": "Quenched from the melt with the learned potential PET-MAD, which also gave the vibrations, and relaxed with its cell in r²SCAN (our DFT code). The gap with vibrations is from one snapshot, so its difference from the gap at rest is noisy. A gap is at Γ. It passes over one filled level for every 20 anions, and up to as many empty ones that are spread over fewer than ten atoms. Our DFT code is version 0.2.0, and VASP is version 6.6.1, in our patched build r10. PET-MAD gives forces in two ways, as the gradient of its energy and by a quicker direct prediction, which needn't agree with it. This cell was quenched with the gradient, and the glasses in the method's own check against measurements with the direct forces. The optical permittivity is from r²SCAN in VASP.", "check_against_measurements": {"summary": "Barriers for holes were compared with 18 photoemission values from three groups, mostly of simple oxides on GaN. A change of insulator within one group's values was 0.63 eV off, against 1.03 eV for predicting no change, but among the metal oxides alone it was hardly better than predicting no change. Barriers for electrons failed the same check (1.6 eV off, no better than no change), and oxynitrides, the interface's own dipole and the other properties are unchecked.", "properties": {"barrier for holes": {"bar": "missed, with an error in a change of 0.63 eV, where 0.5 was allowed and predicting no change gives 1.03", "least_change_taken_as_resolved": "0.65 eV"}}, "failed": {"barrier for electrons": "an error in a change of 1.63 eV, against a bar of 0.50 and 1.60 for predicting no change"}}, "known_limit": "Against 12 measured cases on GaN and SiC, ten of this method's conduction edges were within about 0.8 eV, as often high as low. MgO's was about 3 eV too low, and that of an oxide of Al and Ti 1.5 eV too high. So a change in the barrier for electrons between insulators was no better than predicting none.", "caveats": ["By our own rule, a cell is partly crystallised if its cations' strongest Bragg peak is over half a perfect crystal's. Glassy ones have 0.15 to 0.4 of it, and some lie between.", "The hybrid's gaps of these glasses can miss those of real films by about 2 eV either way. Silica's is 9.9 eV against a measured 8.9 (Afanas'ev and Stesmans, 2000), and MgO's barriers on GaN are 2.3 eV for holes and 0.1 for electrons, against a measured 1.2 and 2.8 (Supardan and colleagues, 2019)."], "quench_ps": 13.8, "partly_crystallised": false, "density_g_cm3": 3.979, "optical_permittivity_zz": 3.015, "gap_ev": {"r2scan": 3.063, "hse06": 4.039, "dielectric_dependent_pbe0": 5.45, "dielectric_dependent_pbe0_with_vibrations": 5.377}, "cations": {"Al": {"anions_around": 4.0, "median_bond_angstrom": 1.762}, "Sr": {"anions_around": 5.649, "median_bond_angstrom": 2.546}}, "largest_force_left_ev_angstrom": 0.057, "structure_from_learned_potential": {"lattice_angstrom": [[12.531, 0.0, 0.0], [0.0, 12.531, 0.0], [0.0, 0.0, 12.531]], "sites_fractional": [["O", 0.0314, 0.7709, 0.6331], ["Al", 0.3292, 0.8216, 0.6396], ["O", 0.8082, 0.3335, 0.0697], ["O", 0.394, 0.1204, 0.0989], ["Sr", 0.6565, 0.3203, 0.9197], ["O", 0.5207, 0.9607, 0.856], ["Sr", 0.5759, 0.7434, 0.2312], ["Sr", 0.3779, 0.5794, 0.168], ["Sr", 0.4441, 0.2831, 0.4666], ["Sr", 0.3009, 0.3061, 0.1792], ["O", 0.8123, 0.3576, 0.8019], ["Sr", 0.7039, 0.0249, 0.8652], ["O", 0.0373, 0.3567, 0.9577], ["Sr", 0.0121, 0.6545, 0.3512], ["O", 0.457, 0.887, 0.6375], ["Sr", 0.7392, 0.184, 0.1678], ["Al", 0.9189, 0.6904, 0.6245], ["Sr", 0.4591, 0.5461, 0.7062], ["O", 0.6227, 0.5957, 0.6172], ["Sr", 0.9797, 0.3825, 0.4044], ["O", 0.1801, 0.6358, 0.419], ["O", 0.0724, 0.956, 0.9622], ["Sr", 0.2196, 0.0491, 0.0379], ["O", 0.5064, 0.6829, 0.0535], ["O", 0.206, 0.9028, 0.2035], ["Sr", 0.0464, 0.9841, 0.2652], ["O", 0.807, 0.7616, 0.5841], ["O", 0.8252, 0.2705, 0.3265], ["Sr", 0.535, 0.7408, 0.5221], ["O", 0.6331, 0.1793, 0.7848], ["Sr", 0.7395, 0.5653, 0.4746], ["Sr", 0.3422, 0.5384, 0.4297], ["O", 0.9291, 0.8479, 0.1665], ["O", 0.9392, 0.5858, 0.5318], ["O", 0.4237, 0.8639, 0.2084], ["O", 0.9105, 0.8152, 0.9014], ["O", 0.4513, 0.6756, 0.3581], ["Al", 0.5285, 0.8622, 0.7583], ["Sr", 0.1629, 0.6244, 0.6148], ["O", 0.3538, 0.6895, 0.5939], ["Sr", 0.3582, 0.7347, 0.9141], ["Sr", 0.6987, 0.676, 0.7727], ["Sr", 0.0023, 0.3396, 0.1446], ["O", 0.163, 0.1416, 0.1967], ["Al", 0.0713, 0.8737, 0.5451], ["Al", 0.8256, 0.9455, 0.144], ["Sr", 0.8747, 0.1119, 0.4324], ["O", 0.6674, 0.8752, 0.7182], ["O", 0.4576, 0.2772, 0.9541], ["Sr", 0.243, 0.0688, 0.5308], ["O", 0.9615, 0.6259, 0.9929], ["Al", 0.5021, 0.1979, 0.064], ["O", 0.1121, 0.6971, 0.8559], ["O", 0.8391, 0.0262, 0.2591], ["Sr", 0.7701, 0.4843, 0.2074], ["Al", 0.7221, 0.3137, 0.413], ["O", 0.0516, 0.9924, 0.6218], ["O", 0.0609, 0.1402, 0.4026], ["O", 0.4142, 0.4145, 0.2923], ["Al", 0.1565, 0.2047, 0.3248], ["Al", 0.4033, 0.4082, 0.9377], ["O", 0.1142, 0.4548, 0.6983], ["Al", 0.7431, 0.8867, 0.6003], ["Sr", 0.941, 0.2252, 0.8615], ["O", 0.6419, 0.4061, 0.3413], ["O", 0.8487, 0.0132, 0.021], ["O", 0.6646, 0.8929, 0.4832], ["O", 0.3169, 0.4435, 0.0423], ["Sr", 0.2965, 0.7997, 0.3815], ["O", 0.9027, 0.6312, 0.7567], ["Sr", 0.8123, 0.8404, 0.3632], ["O", 0.3315, 0.4269, 0.8198], ["Sr", 0.2616, 0.3336, 0.6738], ["Al", 0.9727, 0.6901, 0.8681], ["O", 0.9497, 0.4934, 0.2605], ["Sr", 0.5307, 0.0299, 0.5273], ["Sr", 0.3498, 0.0409, 0.2685], ["O", 0.3815, 0.4255, 0.5714], ["O", 0.6144, 0.126, 0.0226], ["Sr", 0.8097, 0.7215, 0.0757], ["O", 0.011, 0.8632, 0.4196], ["Al", 0.9377, 0.9515, 0.9302], ["Al", 0.5421, 0.3983, 0.2396], ["O", 0.5211, 0.486, 0.9197], ["Al", 0.3093, 0.8359, 0.1337], ["O", 0.645, 0.2121, 0.4738], ["Al", 0.9348, 0.0523, 0.6729], ["O", 0.5473, 0.2737, 0.1743], ["O", 0.2874, 0.1946, 0.3781], ["O", 0.2923, 0.8376, 0.7698], ["O", 0.3781, 0.1682, 0.6254], ["Sr", 0.7402, 0.2477, 0.6511], ["O", 0.3283, 0.8974, 0.0104], ["O", 0.7561, 0.6698, 0.2968], ["Sr", 0.158, 0.4897, 0.896], ["O", 0.8238, 0.0026, 0.6002], ["O", 0.2149, 0.8654, 0.5584], ["O", 0.7024, 0.8781, 0.1379], ["O", 0.7131, 0.5842, 0.9817], ["Sr", 0.0855, 0.7762, 0.0586], ["O", 0.9304, 0.192, 0.6623], ["O", 0.3809, 0.9731, 0.4363], ["Al", 0.5792, 0.5683, 0.0192], ["O", 0.5738, 0.5004, 0.1471], ["O", 0.1314, 0.3374, 0.2908], ["Sr", 0.8685, 0.4689, 0.9458], ["O", 0.7986, 0.3823, 0.5122], ["Sr", 0.4544, 0.1354, 0.8013], ["O", 0.9162, 0.0268, 0.8117], ["Sr", 0.118, 0.8795, 0.7836], ["O", 0.2595, 0.7085, 0.1047], ["Sr", 0.5182, 0.943, 0.0495], ["Sr", 0.9304, 0.4368, 0.6679], ["O", 0.5145, 0.7286, 0.7958]]}, "structure_after_r2scan": {"lattice_angstrom": [[12.491, -0.021, -0.562], [-0.021, 12.618, -0.186], [-0.562, -0.186, 12.34]], "sites_fractional": [["O", 0.0328, 0.7662, 0.6402], ["Al", 0.3257, 0.7861, 0.6327], ["O", 0.8107, 0.3018, 0.0766], ["O", 0.3626, 0.1536, 0.0801], ["Sr", 0.6776, 0.3452, 0.9266], ["O", 0.5108, 0.0037, 0.833], ["Sr", 0.5822, 0.7769, 0.2532], ["Sr", 0.3958, 0.5832, 0.1701], ["Sr", 0.4439, 0.2875, 0.461], ["Sr", 0.2622, 0.3222, 0.1386], ["O", 0.8413, 0.3654, 0.8225], ["Sr", 0.7005, 0.0536, 0.8736], ["O", 0.0722, 0.3498, 0.9928], ["Sr", 0.973, 0.6728, 0.3327], ["O", 0.4392, 0.8684, 0.6479], ["Sr", 0.7312, 0.162, 0.1788], ["Al", 0.9127, 0.6954, 0.6217], ["Sr", 0.4456, 0.5442, 0.6876], ["O", 0.6064, 0.615, 0.6219], ["Sr", 0.0224, 0.442, 0.4051], ["O", 0.136, 0.5962, 0.4109], ["O", 0.0646, 0.9357, 0.9554], ["Sr", 0.201, 0.0497, 0.0417], ["O", 0.5451, 0.6776, 0.0779], ["O", 0.2247, 0.9284, 0.1917], ["Sr", 0.0598, 0.9831, 0.2735], ["O", 0.7979, 0.771, 0.5907], ["O", 0.8087, 0.2729, 0.3365], ["Sr", 0.5266, 0.7524, 0.5124], ["O", 0.6378, 0.2072, 0.7906], ["Sr", 0.7201, 0.5673, 0.4751], ["Sr", 0.3172, 0.5338, 0.4052], ["O", 0.9349, 0.8352, 0.1793], ["O", 0.9226, 0.5929, 0.5232], ["O", 0.442, 0.8864, 0.1744], ["O", 0.8866, 0.8191, 0.859], ["O", 0.4485, 0.6781, 0.3408], ["Al", 0.5315, 0.8889, 0.7607], ["Sr", 0.1547, 0.6172, 0.6069], ["O", 0.3485, 0.681, 0.5432], ["Sr", 0.3999, 0.7052, 0.9204], ["Sr", 0.7094, 0.7109, 0.7678], ["Sr", 0.9938, 0.2966, 0.165], ["O", 0.1322, 0.1551, 0.1892], ["Al", 0.0716, 0.8729, 0.5633], ["Al", 0.8396, 0.9385, 0.1449], ["Sr", 0.9083, 0.138, 0.4467], ["O", 0.6567, 0.9091, 0.6999], ["O", 0.4813, 0.3003, 0.9689], ["Sr", 0.2572, 0.0507, 0.5195], ["O", 0.9283, 0.6514, 0.9935], ["Al", 0.4928, 0.2011, 0.0681], ["O", 0.0954, 0.6845, 0.8772], ["O", 0.8643, 0.0302, 0.2588], ["Sr", 0.7606, 0.4433, 0.2128], ["Al", 0.7094, 0.3114, 0.4238], ["O", 0.0587, 0.9862, 0.6495], ["O", 0.0925, 0.1323, 0.4117], ["O", 0.3967, 0.4103, 0.2734], ["Al", 0.1705, 0.2041, 0.3263], ["Al", 0.4097, 0.4152, 0.9298], ["O", 0.1087, 0.4485, 0.6818], ["Al", 0.74, 0.8979, 0.5919], ["Sr", 0.9644, 0.2331, 0.8627], ["O", 0.6232, 0.4055, 0.3552], ["O", 0.85, 0.9936, 0.0172], ["O", 0.655, 0.8971, 0.4689], ["O", 0.3183, 0.4667, 0.0172], ["Sr", 0.2931, 0.7937, 0.3628], ["O", 0.8936, 0.6294, 0.746], ["Sr", 0.8162, 0.8686, 0.3713], ["O", 0.3375, 0.3917, 0.8035], ["Sr", 0.2465, 0.3241, 0.6419], ["Al", 0.9546, 0.6953, 0.8656], ["O", 0.9429, 0.4901, 0.2293], ["Sr", 0.5308, 0.034, 0.5444], ["Sr", 0.3935, 0.0528, 0.2621], ["O", 0.3607, 0.4287, 0.5536], ["O", 0.593, 0.112, 0.0336], ["Sr", 0.7852, 0.7069, 0.1021], ["O", 0.0157, 0.868, 0.4282], ["Al", 0.9288, 0.9443, 0.9134], ["Al", 0.5265, 0.3821, 0.2417], ["O", 0.5088, 0.5149, 0.911], ["Al", 0.3137, 0.8462, 0.1216], ["O", 0.6353, 0.2097, 0.4812], ["Al", 0.9388, 0.0493, 0.6782], ["O", 0.5446, 0.2492, 0.1998], ["O", 0.3041, 0.1789, 0.3688], ["O", 0.2973, 0.7176, 0.7483], ["O", 0.3843, 0.1698, 0.612], ["Sr", 0.7484, 0.2451, 0.6583], ["O", 0.304, 0.868, 0.9805], ["O", 0.7649, 0.6819, 0.307], ["Sr", 0.1658, 0.4843, 0.8802], ["O", 0.8336, 0.0008, 0.5816], ["O", 0.2144, 0.8577, 0.574], ["O", 0.71, 0.8853, 0.1506], ["O", 0.7228, 0.533, 0.023], ["Sr", 0.0848, 0.7674, 0.0663], ["O", 0.9399, 0.1875, 0.6576], ["O", 0.3906, 0.9536, 0.4251], ["Al", 0.5871, 0.5526, 0.0348], ["O", 0.5617, 0.4677, 0.1412], ["O", 0.1421, 0.3388, 0.3117], ["Sr", 0.9058, 0.469, 0.9993], ["O", 0.7796, 0.3866, 0.5311], ["Sr", 0.4536, 0.1798, 0.8004], ["O", 0.9019, 0.0432, 0.8139], ["Sr", 0.1597, 0.8466, 0.8102], ["O", 0.266, 0.7201, 0.1494], ["Sr", 0.5346, 0.926, 0.0194], ["Sr", 0.9171, 0.4482, 0.6708], ["O", 0.5534, 0.7869, 0.852]]}, "run_times": ["r²SCAN and HSE06 on the channel's crystal in our DFT code (8 atoms): 8 s on 16 vCPUs (Intel Xeon).", "melt and quench of the insulator on the channel with PET-MAD, 10 runs (281 atoms): 863 to 1,657 s each on 16 vCPUs (AMD EPYC, Intel Xeon).", "r²SCAN relaxation of the stack in our DFT code, 10 runs (377 atoms): 230 to 572 s each on 16 vCPUs (AMD EPYC, Intel Xeon).", "melt, quench and vibrations of the glass with PET-MAD, on its energy's gradient, 6 runs (114 atoms): 4,224 to 4,443 s each on 4 vCPUs (AMD EPYC).", "r²SCAN relaxation of the glass in our DFT code, 6 runs (114 atoms): 127 to 540 s each on 16 vCPUs (AMD EPYC, Intel Xeon).", "levels of the glass in our DFT code, once with HSE06 and twice with dielectric-dependent PBE0, 6 runs (114 atoms): 255 to 593 s each on 16 vCPUs (AMD EPYC, Intel Xeon)."]}